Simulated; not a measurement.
{"formula": "ZrIr2", "space_group": "Fd-3m", "property": "surface energy and work function", "of": {"face": "(1 1 0)", "terminations": ["Ir, with ZrIr at 1.31 Å beneath it as cut", "ZrIr, with Ir at 1.31 Å beneath it as cut"]}, "method": {"name": "r²SCAN on a slab", "program": "dft", "known_error": "In our r²SCAN tests, work functions were 0.2 eV too low on average and up to 0.7 (37 faces of 16 crystals), and five elements' mean surface energies within 21% of measurement; compounds' are untested."}, "notes": ["The surface stress is rough: in our test on one face of a metal, it went from 0.8 to 1.9 N/m with the mesh and the thickness.", "The cut breaks 36.3 Zr–Ir (3.06 Å), 15.6 Ir–Ir (2.61 Å) and 5.2 Zr–Zr (3.20 Å) bonds per nm², for the two new faces together.", "The slab's two sides differ, so its energy and stress are their means, and any pair of numbers is in the order of the terminations.", "The slab is bare and stoichiometric. A learned potential (PET-OMat) chose its cut and starting positions, from which r²SCAN relaxed it, with its middle held. A reconstruction may have been missed, and no other thickness was tried.", "The values leave out spin–orbit coupling.", "The remaining notes are on the crystal's structure and ground state.", "A real form can lie above another if it is made at high pressure or temperature. DFT can also misrank two forms, as r²SCAN puts rutile above anatase, and hcp Co above bcc."], "caution": "Some of these results are doubtful; see the notes after them.", "structure": {"origin_choice": 2, "cell": {"a": 7.385}, "sites": [["Zr", "8a", 0.125, 0.125, 0.125], ["Ir", "16d", 0.5, 0.5, 0.5]], "relaxed_in": "r²SCAN", "starting_structure": "a measured one from the Crystallography Open Database", "slab": {"atoms": 30, "thickness_A": 13.1, "surface_cell": {"a": 5.22, "b": 7.39, "gamma": 90.0}}}, "values": {"mean_surface_energy_J_per_m2": 2.16, "work_function_eV": [4.8, 3.63], "mean_tensile_surface_stress_averaged_over_directions_N_per_m": 1.3, "outer_atoms_move_out_from_slab_middle_A": [{"Ir": -0.22}, {"Zr": -0.22, "Ir": -0.57}]}, "ground_state": {"method": "r²SCAN", "program": "dft", "energy_above_hull_meV_per_atom": 117, "magnetic_order": "none"}, "notes_on_the_results": {"notes": ["Relaxed in a learned potential, the crystal itself gains a little by distorting, which may have lowered this surface energy by up to 0.21 J/m².", "Another cut of this face, which the learned potential puts about as low or lower, wasn't calculated to the end or failed a check.", "The remaining notes are on the crystal's structure and ground state.", "The crystal lies 117 meV per atom above another structure of this formula, one from Alexandria in space group I4_1/amd."]}, "run_times": {"this_property": ["The learned potential PET-OMat, first guess at the structure, which DFT may not use (6 atoms): 13 s on 4 vCPUs (AMD EPYC).", "The learned potential PET-OMat, screening and relaxations of candidate slabs, 3 runs (at most 112 atoms): from 77 s (1 face) to 2.7 min (7 faces) on 16 vCPUs, summing to 6.5 min.", "r²SCAN relaxation in a fixed cell, 6 runs (cell with vacuum): from 55 s (30 atoms, 35 k-points, 6 steps) to 4.5 min (84 atoms, 16 k-points, 7 steps) on 16 vCPUs (AMD EPYC), summing to 14 min.", "r²SCAN single point, 7 runs: from 37 s (6 atoms, 2,145 k-points) to 3.2 min (84 atoms, 30 k-points, cell with vacuum) on 16 vCPUs (AMD EPYC), summing to 11 min.", "r²SCAN single point (6 atoms, 1,980 k-points): 65 s on 4 vCPUs (AMD EPYC).", "r²SCAN single point, 3 runs: from 88 s (6 atoms, 2,200 k-points) to 5.5 min (12 atoms, 1,100 k-points) on 4 vCPUs (Intel Xeon 6975P-C), summing to 9.3 min.", "r²SCAN single point (60 atoms, 44 k-points, cell with vacuum): 6 s on one H100 GPU.", "r²SCAN single point (12 atoms, 1,170 k-points): 2.0 min on 16 vCPUs (Intel Xeon).", "r²SCAN relaxation in a fixed cell (60 atoms, 21 k-points, cell with vacuum, 7 steps): 7 s on one H100 GPU.", "Together these used 9.7 vCPU-hours and 12 s of an H100.", "These runs were for 7 cuts of its faces together."]}}